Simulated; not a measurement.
{"property": "core-level binding energies and their shifts (XPS)", "surface": "bare bixbyite In₂O₃(111)", "species": "What this step leaves on the surface.", "step": "Dissociative adsorption, on bare bixbyite In₂O₃(111): MoO₂Cl₂ dissociates at its bond to Cl", "equation": "MoO₂Cl₂ → MoO₂Cl* + Cl*", "notation": "A star marks what is bound to the surface.", "molecules": ["MoO₂Cl₂, dichlorodioxomolybdenum"], "structure_from": "r²SCAN+rVV10 in our DFT code relaxed it, after a search with a learned potential. Nothing here shows that the step occurs, and the product may have lower forms.", "series": ["Core levels after a step on several surfaces: MoO₂Cl₂ dissociates at its bond to Cl, changing the surface"], "slab": "The slab was cut from the bulk crystal, with 3 trilayers, of which the lowest is held. Its back is bare and relaxed. Here its cell has 74 O, 48 In, Mo and 2 Cl in all, on 1.78 nm², which makes 0.56 of the added species per nm².", "definition": "A binding energy is the energy that takes one electron out of that atom's core shell, with the other electrons relaxed and the nuclei held, as in the main line of an X-ray photoelectron spectrum (XPS). It counts from the clean face's vacuum level, with the substrate's own lines held where they are on the clean face, as spectra are aligned in practice. A measured spectrum counts from the sample's Fermi level, and so lies several eV lower, so it's the distances between the lines here, the substrate's included, that compare with one. A shift is this line less the other, so that a positive one is a higher binding energy. Its initial-state part is the change in the depth of the shell's Kohn–Sham level without a hole, and its final-state part is the rest, which is negative where the hole is better screened. Satellites, multiplets and vibrations are left out.", "method": "Plane-wave PAW DFT in VASP 6.6.1, in r²SCAN, HSE06 and PBEsol, all on that one structure, with a cutoff of 450 eV, real-space projectors, Gaussian smearing of 0.05 eV, the Γ point, and the Coulomb kernel cut off across the vacuum. The PAW files are O, In_d, Mo_sv and Cl_GW. Each energy is the difference of two self-consistent total energies, with and without the hole (ΔSCF). The hole is spherical and has no spin, and the rest of the core is frozen. The runs have no spin. The electron leaves the slab. Our own classical correction turns the thin slab, with a hole in every cell, into a thick solid with one hole. It treats the hole as a charge in a layered dielectric (after Komsa and Pasquarello, Phys. Rev. Lett. 110, 095505, 2013), whose permittivity is the slab's own answer to a field in r²SCAN. With a hole the bands' fillings are held, with few or no empty bands, so VASP's warnings of too few bands and of their order are expected. The energy is minimised until a step gains under 3 meV, or for at most 16 steps (twice, if those still gain over 30), in PBEsol from the ground state's orbitals, and then in each other functional from the last one's. That aims at the state which grows out of the ground state, though where the hole pulls an empty level down, electrons can drift into it. Charges are Bader's, from critic2, and count the hole's own. They're only a rough guide to a shift, since a hole makes its atom's basin swell, and the border between two atoms of one element moves easily. So a species' gain of Bader electrons overstates what the hole draws from the slab, most of all where its atom is bonded to the surface. A bond here is a distance within about 0.4 Å of the sum of two covalent radii.", "scale": "", "known_errors": "Our lab check was on OH, water and small molecules on oxides, half of them on TiO₂. r²SCAN missed 14 measured shifts between two lines of one element in one sample by 0.30 eV on average, or 11% of their mean size (HSE06 by 0.31 eV and PBEsol by 0.29 eV), and by 1.1 at most, and had the right sign in 14 of the 14 of 0.2 eV or more. It missed 4 distances between lines of unlike elements by 0.34 eV on average, or 0.16% (HSE06 by 0.26 eV and PBEsol by 0.53 eV), and by 0.5 at most. That met our own marks. It had no case like this one, with such a species on this sort of substrate, so these values' errors may be larger. A transition metal's own line in a compound is less sure: r²SCAN missed 6 measured shifts of Ti, Cr, Fe and Co between gases by 0.45 eV on average, or 18% (HSE06 by 0.30 eV). The scale of Mo and In is set in a metallic crystal, and carries over to other materials less well. On such scales r²SCAN's binding energies of gases were off from measurements by -0.1 to +0.1 eV for Sn, -1.2 to -0.3 eV for Ti, -1.1 to -0.3 eV for Cr, +0.3 to +0.4 eV for Fe and +0.2 to +0.9 eV for Co (at most 0.3%), and no other element was tested. A distance between such a line and another element's has that error too, and shifts between like compounds should be surer. On the molecules by which we chose the PAW files, r²SCAN's shifts differed on average from those of all-electron PySCF, whose whole core relaxes, by 0.17 eV for Mo (3%; 4 molecules; 0.04 eV in the final-state part alone), 0.09 eV for Cl (3%; 7 molecules; 0.03 eV in the final-state part alone), 0.03 eV for O (2%; 8 molecules; 0.05 eV in the final-state part alone) and 0.04 eV for In (2%; 3 molecules; 0.08 eV in the final-state part alone). In tests on a few insulators and semiconductors, a line moved by 0.03 eV on average and 0.16 at most with the holes twice as far apart, at the same coverage (21 holes, in PBEsol); by 0.03 eV on average and 0.10 at most with a thicker slab (9 holes, in PBEsol); by 0.01 eV on average and 0.08 at most with a finer k-mesh (15 holes, in PBEsol); by 0.03 eV on average and 0.13 at most with a cutoff of 600 eV and exact projectors (9 holes, in r²SCAN). Between our thin slabs of one compound, the distance of the substrate's own lines from each other varies by up to about 0.4 eV (0.7 in SrTiO₃). No shift of a surface species from a free molecule was checked against measurements, and such a one also has the error of the face's vacuum level. The lines are for this coverage, and include the field of the species in the other cells. In three PBEsol tests outside metals, a quarter of the coverage moved a line by 0.14 to 0.37 eV, or 14 to 27% of the species' change to the vacuum level. A line also depends on its structure: bonds 0.02 Å shorter moved one molecule's Hf 4f by 0.22 eV.", "doubts_on_the_structure": ["Each line's atom is described by its bonds in the structure that was used."], "not_calculated": "The lines of 2 further sorts of atom in or beside the species.", "substrate": {"about": "Its own lines are of a hole on one atom near the clean slab's middle, which is only 4 Å under its outermost atoms, moved by their initial-state shifts to the mean of that element's atoms there.", "binding_energy_eV": {"In 3d5/2": {"r²SCAN": 449.37, "HSE06": 449.38, "PBEsol": 449.3}, "O 1s": {"r²SCAN": 534.94, "HSE06": 534.9, "PBEsol": 535.11}}, "standard_deviation_of_those_atoms'_levels_in_r²SCAN_eV": {"In": 0.1, "O": 0.14}, "electronic_permittivity_in_the_slab's_middle_in_r²SCAN": 4.5, "change_of_the_vacuum_level_from_the_clean_face's_in_r²SCAN_eV": 0.14}, "lines": [{"line": "Mo 3d5/2", "atom": "Mo1", "which_is": "Mo in ClMoO2, bonded to 2 O and Cl, and to O of the surface", "atoms_like_it_with_itself": 1, "bond_lengths_ang": {"O": [1.74, 1.74], "Cl": [2.25], "surface O": [1.74]}, "height_over_the_clean_face's_outermost_heavy_atom_ang": 1.6, "doubt": "Its energy was slow to settle, probably as electrons drifted into a level that the hole pulls down. So every functional's value may include some or all of that transfer, and a measured line may be split, or lie higher. The functionals differ by over 1 eV, which is far more than usual.", "binding_energy_eV": {"r²SCAN": 237.78, "HSE06": 238.63, "PBEsol": 237.26}, "shifts": [{"from": "free MoO2Cl2's Mo bonded to 2 O and 2 Cl", "eV": {"r²SCAN": -1.83, "HSE06": -1.64, "PBEsol": -1.88}, "initial-state_part_in_r²SCAN_eV": -0.13, "final-state_part_in_r²SCAN_eV": -1.7}], "in_r²SCAN": {"bader_charge_without_and_with_the_hole_e": [2.58, 2.25], "species'_gain_of_bader_electrons_with_the_hole": 0.61, "correction_for_the_hole's_images_already_included_eV": 1.9}}, {"line": "Cl 2p3/2", "atom": "Cl2", "which_is": "Cl, bonded to 3 In of the surface", "atoms_like_it_with_itself": 1, "bond_lengths_ang": {"surface In": [2.59, 2.7, 2.8]}, "height_over_the_clean_face's_outermost_heavy_atom_ang": 0.6, "binding_energy_eV": {"r²SCAN": 204.54, "HSE06": 204.55, "PBEsol": 204.51}, "shifts": [{"from": "free MoO2Cl2's Cl bonded to Mo", "eV": {"r²SCAN": -2.01, "HSE06": -2.03, "PBEsol": -2.06}, "initial-state_part_in_r²SCAN_eV": -0.42, "final-state_part_in_r²SCAN_eV": -1.59}], "in_r²SCAN": {"bader_charge_without_and_with_the_hole_e": [-0.62, 0.03], "species'_gain_of_bader_electrons_with_the_hole": 0.3, "correction_for_the_hole's_images_already_included_eV": 1.78}}, {"line": "O 1s", "atom": "O3", "which_is": "O in ClMoO2, bonded to Mo, and to In of the surface", "atoms_like_it_with_itself": 2, "bond_lengths_ang": {"Mo": [1.74], "surface In": [2.31]}, "height_over_the_clean_face's_outermost_heavy_atom_ang": 0.9, "binding_energy_eV": {"r²SCAN": 536.49, "HSE06": 536.54, "PBEsol": 536.52}, "shifts": [{"from": "the substrate's own line", "eV": {"r²SCAN": 1.55, "HSE06": 1.63, "PBEsol": 1.42}, "initial-state_part_in_r²SCAN_eV": 1.3, "final-state_part_in_r²SCAN_eV": 0.25}, {"from": "free MoO2Cl2's O bonded to Mo", "eV": {"r²SCAN": -1.9, "HSE06": -1.91, "PBEsol": -1.94}, "initial-state_part_in_r²SCAN_eV": -0.53, "final-state_part_in_r²SCAN_eV": -1.37}], "in_r²SCAN": {"bader_charge_without_and_with_the_hole_e": [-0.95, -0.62], "species'_gain_of_bader_electrons_with_the_hole": 0.36, "correction_for_the_hole's_images_already_included_eV": 1.93}}, {"line": "Cl 2p3/2", "atom": "Cl4", "which_is": "Cl in ClMoO2, bonded to Mo", "atoms_like_it_with_itself": 1, "bond_lengths_ang": {"Mo": [2.25]}, "height_over_the_clean_face's_outermost_heavy_atom_ang": 3.8, "binding_energy_eV": {"r²SCAN": 205.21, "HSE06": 205.32, "PBEsol": 205.16}, "shifts": [{"from": "free MoO2Cl2's Cl bonded to Mo", "eV": {"r²SCAN": -1.34, "HSE06": -1.27, "PBEsol": -1.41}, "initial-state_part_in_r²SCAN_eV": -0.27, "final-state_part_in_r²SCAN_eV": -1.07}], "in_r²SCAN": {"bader_charge_without_and_with_the_hole_e": [-0.48, 0.15], "species'_gain_of_bader_electrons_with_the_hole": 0.29, "correction_for_the_hole's_images_already_included_eV": 2.15}}, {"line": "O 1s", "atom": "O5", "which_is": "surface O bonded to In, and to Mo of the species", "atoms_like_it_with_itself": 1, "bond_lengths_ang": {"In": [2.26], "species Mo": [1.74]}, "height_over_the_clean_face's_outermost_heavy_atom_ang": 1.1, "binding_energy_eV": {"r²SCAN": 536.49, "HSE06": 536.53, "PBEsol": 536.52}, "shifts": [{"from": "the substrate's own line", "eV": {"r²SCAN": 1.55, "HSE06": 1.63, "PBEsol": 1.42}, "initial-state_part_in_r²SCAN_eV": 1.29, "final-state_part_in_r²SCAN_eV": 0.26}], "in_r²SCAN": {"bader_charge_without_and_with_the_hole_e": [-0.96, -0.63], "correction_for_the_hole's_images_already_included_eV": 1.93}}, {"line": "In 3d5/2", "atom": "In6", "which_is": "surface In bonded to 5 O, and to Cl of the species", "atoms_like_it_with_itself": 1, "bond_lengths_ang": {"O": [2.1, 2.12, 2.15, 2.18, 2.29], "species Cl": [2.8]}, "height_over_the_clean_face's_outermost_heavy_atom_ang": -1.2, "binding_energy_eV": {"r²SCAN": 449.72, "HSE06": 449.74, "PBEsol": 449.63}, "shifts": [{"from": "the substrate's own line", "eV": {"r²SCAN": 0.35, "HSE06": 0.36, "PBEsol": 0.34}, "initial-state_part_in_r²SCAN_eV": 0.28, "final-state_part_in_r²SCAN_eV": 0.07}], "in_r²SCAN": {"bader_charge_without_and_with_the_hole_e": [1.88, 2.3], "correction_for_the_hole's_images_already_included_eV": 1.68}}, {"line": "In 3d5/2", "atom": "In7", "which_is": "surface In bonded to 5 O, and to O of the species", "atoms_like_it_with_itself": 2, "bond_lengths_ang": {"O": [2.12, 2.13, 2.18, 2.2, 2.2], "species O": [2.26]}, "height_over_the_clean_face's_outermost_heavy_atom_ang": -1.3, "binding_energy_eV": {"r²SCAN": 449.44, "HSE06": 449.45, "PBEsol": 449.38}, "shifts": [{"from": "the substrate's own line", "eV": {"r²SCAN": 0.08, "HSE06": 0.07, "PBEsol": 0.08}, "initial-state_part_in_r²SCAN_eV": -0.01, "final-state_part_in_r²SCAN_eV": 0.09}], "in_r²SCAN": {"bader_charge_without_and_with_the_hole_e": [1.94, 2.39], "correction_for_the_hole's_images_already_included_eV": 1.7}}, {"line": "In 3d5/2", "atom": "In8", "which_is": "surface In bonded to 4 O, and to Cl of the species", "atoms_like_it_with_itself": 2, "bond_lengths_ang": {"O": [2.08, 2.08, 2.11, 2.11], "species Cl": [2.7]}, "height_over_the_clean_face's_outermost_heavy_atom_ang": -0.9, "binding_energy_eV": {"r²SCAN": 449.86, "HSE06": 449.91, "PBEsol": 449.79}, "shifts": [{"from": "the substrate's own line", "eV": {"r²SCAN": 0.49, "HSE06": 0.53, "PBEsol": 0.5}, "initial-state_part_in_r²SCAN_eV": 0.43, "final-state_part_in_r²SCAN_eV": 0.06}], "in_r²SCAN": {"bader_charge_without_and_with_the_hole_e": [1.84, 2.25], "range_of_the_like_atoms'_initial-state_shifts_from_this_one_eV": [0.0, 0.22], "correction_for_the_hole's_images_already_included_eV": 1.7}}], "agreement_of_the_functionals": {"shifts_whose_sign_they_agree_on": 8, "shifts_whose_sign_they_disagree_on": 0, "other_shifts_within_0.1_eV_of_zero_in_one_or_more": 1, "their_mean_span": "0.11 eV, or 9% of the shifts' mean size"}, "clean_face's_top_atoms'_binding_energies_in_r²SCAN_eV": ["O bonded to 3 In, 0.0 Å deep: 534.11", "In bonded to 6 O, 0.8 Å deep: 448.85", "In bonded to 6 O, 1.1 Å deep: 449.18", "In bonded to 5 O, 0.9 Å deep: 449.55", "O bonded to 4 In, 1.8 Å deep: 534.76", "O bonded to 3 In, 0.4 Å deep: 534.51", "O bonded to 3 In, 0.5 Å deep: 534.94"], "structure": {"about": "In Å, with z along the outward normal. The atoms with lines are numbered, and the rest of the species and the slab's nearest atoms follow.", "cell_ang": [[14.324, 0.0, 0.0], [-7.162, 12.405, 0.0], [0.0, 0.0, 22.0]], "atoms": ["Mo1 0.00 0.00 0.00", "Cl2 2.30 -5.21 -1.02", "O3 0.11 1.61 -0.64", "Cl4 -0.08 0.07 2.25", "O5 1.33 -1.00 -0.52", "In6 1.87 -7.37 -2.74", "In7 -1.79 -1.00 -2.83", "In8 0.27 -4.22 -2.49", "O -1.46 -0.71 -0.62", "O -1.12 -2.99 -3.42", "O -1.40 -5.05 -1.57", "O 3.82 -7.86 -2.13", "O 0.38 -6.05 -3.56", "O 1.88 -3.00 -3.11", "O -3.46 -2.13 -2.17", "O 0.27 -8.14 -1.59", "O 0.13 -0.12 -3.06", "O 1.89 -9.44 -3.45", "O -1.76 -0.79 -5.02", "O -3.38 0.52 -2.97", "In 2.24 -0.85 -2.59", "O 2.49 -7.12 -4.94", "In 0.67 2.04 -2.84", "In 3.90 -3.73 -2.43", "O 2.47 1.17 -2.22", "O -1.09 3.23 -3.03", "In 0.01 -10.01 -2.55", "In 4.00 -9.82 -2.93", "O 4.14 -1.72 -2.03", "In -3.00 -4.10 -2.69", "In -5.07 -1.01 -2.71", "In -1.43 -7.06 -2.34", "In -1.45 -2.90 -5.54"]}, "run_times": ["the ground state of a slab in VASP, in PBEsol and then r²SCAN and then HSE06, with its answer to a field (125 atoms): 5,571 s on 16 vCPUs (AMD EPYC).", "a core hole of a slab in VASP, in PBEsol and then r²SCAN and then HSE06, 8 runs (125 atoms): 2,668 to 4,640 s each on 16 vCPUs (AMD EPYC, Intel Xeon)."]}